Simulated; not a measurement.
{"formula": "GaBr2", "space_group": "Pnna", "property": "phonon spectrum", "method": {"name": "harmonic phonons by finite displacements in r²SCAN+rVV10", "program": "The DFT code for the forces and phonopy 4.13 for the interpolation, with our own scripts for the force constants and sums", "known_error": "In our tests of r²SCAN on insulators without moments, the highest optical frequency at Γ, without any longitudinal shift, was typically 1.3% from the measured one (91 crystals) and the entropy at 298 K 1.2% (62), with nine in ten within about 6 and 4%, but one soft polar mode was 30% too low."}, "notes": ["The force constants are from frozen waves at 8 distinct wavevectors, on a superlattice that is at least 15 Å across.", "The LO–TO splitting is from Born charges and ε∞ found by perturbation theory with r²SCAN.", "The optical frequencies at Γ are without the shift of the longitudinal modes.", "The sums over the modes are given whether or not the crystal survives to each temperature, and leave out anharmonicity and thermal expansion.", "An instability between the calculated wavevectors could be missed, as could a weak one to a uniform strain.", "The Debye temperature is that of a Debye spectrum with the same mean frequency, and can lie far from the usual one, which rests on the sound waves.", "The dispersion's lines are in the reciprocal axes of the conventional cell, and run from Γ up to the wave that doubles the primitive cell. A point with * is interpolated, which is least sure for the lowest branches, and can make a real mode imaginary. At ζ = 0 the longitudinal modes have their shift for that direction.", "Wavevectors q are in the reciprocal axes of the conventional cell.", "The remaining notes are on the crystal's structure and ground state.", "The gap of a halide in r²SCAN+rVV10 is typically 25 to 35% too narrow, by our tests."], "caution": "The crystal's structure or ground state is in some doubt; see the notes after the results.", "values": {"has_imaginary_modes": false, "highest_frequency_cm-1": 294, "optical_frequencies_at_gamma_cm-1": [20, 26, 29, 30, 34, 36, 37, 39, 41, 42, 43, 43, 44, 47, 47, 49, 50, 50, 52, 54, 54, 55, 58, 60, 60, 60, 62, 63, 66, 66, 69, 69, 72, 73, 74, 78, 79, 87, 89, 92, 93, 94, 95, 97, 101, 104, 104, 106, 108, 108, 109, 109, 117, 203, 204, 206, 206, 255, 257, 258, 263, 264, 264, 266, 275, 276, 278, 283, 283], "highest_longitudinal_frequency_at_gamma_cm-1": 294, "frequencies_at_zone_boundary_cm-1": {"q = (0, 0, 1/2)": [14, 14, 19, 19, 30, 30, 36, 36, 37, 37, 40, 40, 42, 42, 47, 47, 48, 48, 51, 51, 52, 52, 54, 54, 57, 57, 58, 58, 64, 64, 64, 64, 69, 69, 70, 70, 71, 71, 78, 78, 90, 90, 94, 94, 96, 96, 100, 100, 102, 102, 108, 108, 111, 111, 113, 113, 204, 204, 205, 205, 254, 254, 264, 264, 264, 264, 277, 277, 277, 277, 281, 281], "q = (0, 1/2, 0)": [18, 18, 22, 22, 31, 31, 33, 33, 37, 37, 39, 39, 40, 40, 42, 42, 43, 43, 51, 51, 54, 54, 56, 56, 56, 56, 58, 58, 61, 61, 67, 67, 72, 72, 73, 73, 74, 74, 80, 80, 88, 88, 91, 91, 98, 98, 103, 103, 103, 103, 106, 106, 112, 112, 113, 113, 204, 204, 205, 205, 257, 257, 262, 262, 265, 265, 268, 268, 280, 280, 286, 286], "q = (1/2, 0, 0)": [22, 22, 28, 28, 36, 36, 38, 38, 38, 38, 42, 42, 44, 44, 45, 45, 46, 46, 50, 50, 53, 53, 56, 56, 61, 61, 61, 61, 62, 62, 66, 66, 66, 66, 70, 70, 70, 70, 80, 80, 83, 83, 93, 93, 99, 99, 100, 100, 100, 100, 105, 105, 109, 109, 116, 116, 204, 204, 204, 204, 258, 258, 260, 260, 268, 268, 268, 268, 278, 278, 290, 290], "q = (1/2, 0, 1/2)": [23, 23, 28, 28, 34, 34, 37, 37, 38, 38, 40, 40, 42, 42, 43, 43, 47, 47, 50, 50, 51, 51, 55, 55, 60, 60, 60, 60, 62, 62, 65, 65, 70, 70, 71, 71, 72, 72, 81, 81, 84, 84, 93, 93, 97, 97, 100, 100, 104, 104, 104, 104, 109, 109, 113, 113, 204, 204, 204, 204, 258, 258, 262, 262, 263, 263, 268, 268, 279, 279, 290, 290], "q = (0, 1/2, 1/2)": [25, 25, 27, 27, 30, 30, 31, 31, 40, 40, 40, 40, 41, 41, 45, 45, 46, 46, 48, 48, 53, 53, 54, 54, 57, 57, 59, 59, 64, 64, 64, 64, 68, 68, 70, 70, 77, 77, 80, 80, 88, 88, 91, 91, 99, 99, 101, 101, 104, 104, 106, 106, 112, 112, 113, 113, 204, 204, 205, 205, 255, 255, 261, 261, 267, 267, 271, 271, 277, 277, 285, 285], "q = (1/2, 1/2, 1/2)": [26, 26, 28, 28, 31, 31, 37, 37, 38, 38, 39, 39, 39, 39, 44, 44, 48, 48, 50, 50, 51, 51, 54, 54, 59, 59, 61, 61, 65, 65, 65, 65, 70, 70, 73, 73, 73, 73, 76, 76, 88, 88, 91, 91, 98, 98, 99, 99, 104, 104, 105, 105, 110, 110, 112, 112, 202, 202, 205, 205, 259, 259, 262, 262, 262, 262, 270, 270, 280, 280, 288, 288], "q = (1/2, 1/2, 0)": [28, 28, 28, 28, 32, 32, 32, 32, 38, 38, 38, 38, 45, 45, 45, 45, 50, 50, 50, 50, 55, 55, 55, 55, 60, 60, 60, 60, 65, 65, 65, 65, 68, 68, 68, 68, 74, 74, 74, 74, 90, 90, 90, 90, 99, 99, 99, 99, 103, 103, 103, 103, 112, 112, 112, 112, 204, 204, 204, 204, 261, 261, 261, 261, 265, 265, 265, 265, 285, 285, 285, 285]}, "dispersion_cm-1": {"(ζ, 0, 0)": {"ζ = 0": [0, 0, 0, 20, 26, 29, 30, 34, 36, 37, 39, 41, 42, 43, 44, 45, 47, 47, 49, 50, 50, 52, 54, 55, 59, 60, 60, 60, 62, 63, 63, 66, 66, 69, 73, 73, 74, 78, 79, 87, 89, 90, 92, 93, 94, 97, 100, 101, 104, 104, 106, 108, 109, 109, 117, 119, 203, 204, 205, 206, 255, 257, 257, 264, 264, 266, 274, 275, 276, 277, 283, 294], "ζ = 1/4*": [13, 15, 24, 25, 30, 32, 33, 36, 38, 38, 40, 40, 40, 43, 45, 46, 47, 49, 50, 50, 51, 53, 53, 54, 57, 59, 61, 62, 62, 63, 63, 66, 67, 68, 71, 72, 73, 76, 78, 85, 86, 86, 92, 95, 96, 97, 101, 101, 102, 103, 103, 108, 108, 109, 116, 118, 203, 204, 205, 205, 256, 258, 258, 262, 265, 265, 272, 272, 277, 278, 286, 293], "ζ = 1/2": [22, 22, 28, 28, 36, 36, 38, 38, 38, 38, 42, 42, 44, 44, 45, 45, 46, 46, 50, 50, 53, 53, 56, 56, 61, 61, 61, 61, 62, 62, 66, 66, 66, 66, 70, 70, 70, 70, 80, 80, 83, 83, 93, 93, 99, 99, 100, 100, 100, 100, 105, 105, 109, 109, 116, 116, 204, 204, 204, 204, 258, 258, 260, 260, 268, 268, 268, 268, 278, 278, 290, 290]}, "(0, ζ, 0)": {"ζ = 0": [0, 0, 0, 20, 26, 30, 33, 34, 36, 37, 39, 42, 43, 43, 44, 44, 47, 47, 50, 50, 50, 52, 54, 55, 58, 59, 60, 60, 62, 63, 66, 66, 69, 69, 73, 73, 74, 78, 79, 82, 87, 92, 93, 94, 95, 96, 97, 101, 104, 104, 106, 108, 109, 109, 115, 117, 203, 204, 205, 206, 257, 257, 262, 263, 264, 264, 266, 275, 276, 283, 283, 288], "ζ = 1/4*": [9, 12, 20, 22, 27, 31, 31, 33, 35, 36, 40, 40, 41, 43, 43, 44, 45, 46, 50, 51, 53, 53, 54, 55, 57, 57, 59, 60, 63, 63, 64, 68, 68, 71, 72, 74, 75, 76, 77, 82, 88, 90, 90, 94, 97, 97, 99, 102, 103, 105, 105, 107, 110, 111, 114, 116, 203, 204, 205, 205, 257, 257, 262, 263, 264, 265, 265, 272, 277, 282, 284, 287], "ζ = 1/2": [18, 18, 22, 22, 31, 31, 33, 33, 37, 37, 39, 39, 40, 40, 42, 42, 43, 43, 51, 51, 54, 54, 56, 56, 56, 56, 58, 58, 61, 61, 67, 67, 72, 72, 73, 73, 74, 74, 80, 80, 88, 88, 91, 91, 98, 98, 103, 103, 103, 103, 106, 106, 112, 112, 113, 113, 204, 204, 205, 205, 257, 257, 262, 262, 265, 265, 268, 268, 280, 280, 286, 286]}, "(0, 0, ζ)": {"ζ = 0": [0, 0, 0, 20, 26, 29, 30, 34, 37, 39, 41, 42, 43, 43, 44, 47, 47, 49, 50, 50, 52, 53, 54, 54, 59, 60, 60, 60, 62, 63, 63, 66, 66, 69, 69, 73, 74, 74, 78, 79, 89, 89, 92, 93, 94, 95, 97, 101, 104, 106, 108, 109, 109, 109, 112, 117, 203, 204, 205, 206, 255, 257, 257, 263, 264, 266, 275, 276, 277, 279, 283, 283], "ζ = 1/4*": [8, 9, 19, 20, 24, 29, 32, 33, 37, 37, 41, 43, 43, 45, 46, 48, 48, 48, 49, 49, 51, 53, 55, 55, 55, 58, 59, 60, 62, 63, 64, 66, 66, 69, 69, 71, 72, 75, 76, 78, 89, 91, 91, 94, 94, 97, 97, 101, 103, 104, 108, 108, 109, 111, 112, 116, 203, 205, 205, 206, 254, 256, 260, 263, 265, 265, 276, 276, 278, 279, 282, 282], "ζ = 1/2": [14, 14, 19, 19, 30, 30, 36, 36, 37, 37, 40, 40, 42, 42, 47, 47, 48, 48, 51, 51, 52, 52, 54, 54, 57, 57, 58, 58, 64, 64, 64, 64, 69, 69, 70, 70, 71, 71, 78, 78, 90, 90, 94, 94, 96, 96, 100, 100, 102, 102, 108, 108, 111, 111, 113, 113, 204, 204, 205, 205, 254, 254, 264, 264, 264, 264, 277, 277, 277, 277, 281, 281]}}, "density_of_states": {"bin_width_cm-1": 20, "percent_of_modes": [1, 14, 22, 17, 10, 13, 0, 0, 0, 0, 6, 0, 3, 10, 4]}, "mean_frequency_cm-1": 107, "mean_frequency_by_element_cm-1": {"Ga": 122, "Br": 100}, "debye_temperature_of_the_mean_frequency_K": 205, "widest_gap_cm-1": 83, "branch_groups": [{"branches": 56, "range_cm-1": [0, 119], "kinetic_energy_percent": {"Br": 70, "Ga": 30}}, {"branches": 4, "range_cm-1": [202, 206], "kinetic_energy_percent": {"Br": 100}}, {"branches": 12, "range_cm-1": [254, 294], "kinetic_energy_percent": {"Ga": 60, "Br": 40}}], "zero_point_energy_meV_per_atom": 19.9, "vibrational_free_energy_meV_per_atom": {"50 K": 17, "100 K": 8, "200 K": -26, "298 K": -70, "600 K": -252, "1000 K": -553}, "vibrational_entropy_J_per_K_mol_atoms": {"50 K": 12.0, "100 K": 24.0, "200 K": 39.1, "298 K": 48.6, "600 K": 65.7, "1000 K": 78.4}, "isochoric_heat_capacity_J_per_K_mol_atoms": {"50 K": 14.6, "100 K": 19.9, "200 K": 23.2, "298 K": 24.1, "600 K": 24.7, "1000 K": 24.9}, "isochoric_specific_heat_at_298_K_J_per_g_K": 0.315, "mean_on_site_force_constant_N_per_m": {"Ga": 102, "Br": 71}, "rms_displacement_along_one_axis_at_298_K_Å": {"Ga": 0.2, "Br": 0.184}, "rms_displacement_along_one_axis_at_0_K_Å": {"Ga": 0.062, "Br": 0.058}, "rms_displacement_by_axis_at_298_K_Å": {"Ga": {"a": 0.183, "b": 0.208, "c": 0.208}, "Br": {"a": 0.174, "b": 0.189, "c": 0.188}}}, "structure": {"cell": {"a": 7.51, "b": 9.819, "c": 9.962}, "sites": [["Ga", "4c", 0.25, 0, 0.1808], ["Ga", "4d", 0.6422, 0.25, 0.25], ["Br", "8e", 0.0013, 0.0458, 0.3153], ["Br", "8e", 0.1635, 0.6859, 0.4512]], "relaxed_in": "r²SCAN+rVV10", "starting_structure": "a calculated one from the Materials Project"}, "ground_state": {"method": "r²SCAN+rVV10", "program": "dft", "energy_above_hull_meV_per_atom": 21, "magnetic_order": "none"}, "notes_on_the_results": {"notes": ["The zone's boundary is listed only where a wave doubles the cell. The softest mode there has 68% of its kinetic energy on Br and 32% on Ga, and moves the atoms mostly along b.", "The remaining notes are on the crystal's structure and ground state.", "The crystal lies 21 meV per atom above another structure of this formula, one from Alexandria in space group C2/m."]}, "run_times": {"this_property": ["r²SCAN+rVV10 single point, 86 runs: from 12 s (24 atoms, 32 k-points) to 40 s (48 atoms, 16 k-points) on 16 vCPUs, summing to 38 min.", "r²SCAN DFPT permittivity and Born charges with their ground state (24 atoms, 3×3×3 k-mesh, further k-points of its own for the field's response): 22 s on 16 vCPUs (AMD EPYC).", "phonopy, phonon spectrum and thermal properties from given force constants (24 atoms): 9 s on 4 vCPUs (Intel Xeon).", "phonopy, phonon density of states from given force constants (24 atoms): 2 s on 4 vCPUs (Intel Xeon).", "phonopy, phonon dispersion from given force constants (24 atoms): 2 s on 4 vCPUs (Intel Xeon).", "Together these used 10 vCPU-hours."]}}